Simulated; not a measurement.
{"formula": "SrHfO3", "space_group": "Pnma", "property": "point defect", "of": {"defect": "F on O's site", "site": ["O", "4c", 0.4849, 0.25, 0.5694]}, "method": {"name": "HSE06 supercell at one k-point, with the atoms relaxed from where r²SCAN left them after a search in PBEsol, and corrected for its size, with r²SCAN's changes of energy in a larger supercell of 200 atoms", "program": "VASP 6.6.1, with our DFT code for the band gap and the permittivities, and pydefect 0.10.1 for the correction", "known_error": "Twenty donors' levels were 0.13 eV from measured ones on average, but the eight deeper than 0.1 eV were 0.3 off and the worst 1.2; those tests had no larger supercell and no relaxation in the hybrid."}, "notes": ["Only the nearest neighbours are listed, so longer bonds may be left out. An element's sites are numbered in the order in which the structure lists them.", "The remaining notes are on the crystal's structure and ground state.", "The gap in r²SCAN is typically 20 to 30% too narrow, by our tests.", "With spin–orbit coupling a gap in r²SCAN is usually too narrow, so it needn't be nearer the real one than the gap without."], "caution": "Some of these results are doubtful; see the notes after them.", "values": {"host_band_gap_eV": 5.86, "stable_charges": [1, 0], "transition_levels": [{"charges": "+1/0", "above_valence_band_eV": 5.85, "below_conduction_band_eV": 0.01, "kind": "shallow donor"}]}, "structure": {"cell": {"a": 5.798, "b": 8.164, "c": 5.768}, "sites": [["Sr", "4c", 0.0264, 0.25, 0.4943], ["Hf", "4a", 0, 0, 0], ["O", "4c", 0.4849, 0.25, 0.5694], ["O", "8d", 0.2176, 0.5365, 0.7175]], "relaxed_in": "r²SCAN", "starting_structure": "a calculated one from the Materials Project"}, "ground_state": {"method": "r²SCAN", "program": "our DFT code", "energy_above_hull_meV_per_atom": 0, "magnetic_order": "none"}, "notes_on_the_results": {"notes": ["Charges from +1 to −1 were calculated, in a supercell of 80 atoms whose images lie 11.5 Å apart. There, at one mean-value k-point, away from Γ, VASP relaxed 27 defect structures with PBEsol, and then, with r²SCAN, the best at each charge that the defect held. A relaxation stops, often at its first step in the second functional, once it is predicted to gain under 4 meV more in the first or 8 meV in the second, and that gain is counted. One that runs out of steps may have up to 50 meV left. The size correction (after Kumagai and Oba) uses a static permittivity of 27 to 31 by axis. Each of two sites of O had its own search through the charges. The numbers here are for the site O1, on which the defect costs least in r²SCAN, to within 0.05 eV, at a charge of +1.", "VASP then relaxed the perfect cell and three of the defect's structures in HSE06, on the same lattice. The perfect cell's atoms hardly moved. The valence-band top is the perfect cell's highest level, moved by r²SCAN's step from its k-point to the true top, and the gap of 5.9 eV is HSE06's by our DFT code. These values leave out spin–orbit coupling, which narrows the ground state's gap by 0.11 eV.", "With r²SCAN, VASP also relaxed the states that are stable or nearly so in a larger supercell, of 200 atoms whose images lie 15.3 Å apart, and corrected them likewise. That changed their energies by −0.03 eV at +1 and −0.02 eV at −1. HSE06 wasn't run in that cell, and its energies at those charges are given the same changes.", "As the Fermi level rises through the gap, the defect's charge goes from +1 to 0. (+1/0) is shallow: no deeper state of its electron was found, and a hydrogen-like model with a calculated band mass of 0.65 free-electron masses binds it by roughly 0.01 eV. No negative state was found to be stable in the gap (though the crossing (+1/−1) lies only 0.06 eV inside the conduction band).", "Counting from the valence-band top, the study from r²SCAN's energies, in the same gap, has (+1/0) shallow, about 0.01 eV from the conduction-band bottom by a hydrogen-like model.", "At a charge of +1, it has 2 Hf at 2.23 Å and 2 Sr at 2.57 to 2.79 Å, where O had 2 Hf at 2.08 Å and 2 Sr at 2.53 to 2.69 Å.", "At a charge of −1 it can rearrange, but the best such structure that was found misses being stable by 0.14 eV where it comes nearest: it has 2 Hf at 2.25 Å, 2 Sr at 2.42 Å and 2 O at 2.53 Å, where O had 2 Hf at 2.08 Å and 2 Sr at 2.53 to 2.69 Å, and lies 0.9 Å off the site.", "In HSE06 some of the charge is in a band at a charge of 0, so that state is left out.", "The defect's own relaxation in HSE06 gained 0.00 eV at +1 and 0.01 eV at −1.", "The levels on the other site are only for information, and are from r²SCAN's energies in the first supercell, counted from HSE06's valence-band top. On O2 it costs 0.04 eV more in mid-gap, and has (+1/0) shallow, about 0.01 eV from the conduction-band bottom by a hydrogen-like model.", "These further numbers aren't settled. A state at a charge of 0 isn't counted, since some of the charge is in a band. If it is counted, then by HSE06's own states, at +1, 0 and −1, (+1/0) lies 0.13 eV inside the conduction band. The energy of so spread an electron depends on the cell. At its one k-point, the perfect crystal's lowest empty level lies 0.28 eV above the conduction-band bottom, and the electron gains up to 0.12 eV by exchange with itself.", "A shallow level's depth isn't the hybrid's own, since the model takes its mass and permittivity from the study in r²SCAN. HSE06 often makes so wide a gap too narrow, by a few tenths of an eV or, in the widest, by over 2 eV, so levels may lie further from one edge or both than is given, and one just inside the true gap may be missed."]}, "run_times": {"this_property": ["Our DFT code, r²SCAN single point (20 atoms, 36 k-points): 7 s on 4 vCPUs (AMD EPYC 9R45).", "Our DFT code, HSE06 single point with band energies (20 atoms, 24 k-points, bands at 5 k-points): 2.0 min on 16 vCPUs (AMD EPYC).", "Our DFT code, r²SCAN single point with band energies (20 atoms, 64 k-points, bands at 4 k-points): 17 s on 4 vCPUs (AMD EPYC).", "Our DFT code, r²SCAN DFPT Γ-point phonons, permittivity and Born charges with their ground state (20 atoms, 36 k-points, further k-points of its own for the field's response): 66 s on 16 vCPUs (AMD EPYC).", "pydefect, finite-size charge corrections, 35 runs: 2 to 4 s each on 4 vCPUs, summing to 79 s.", "Its runs, timed or not, include those on the perfect crystal, and the semilocal search for the defect's structures."]}}